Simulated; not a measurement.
{"film": "amorphous In–Ga oxide (In:Ga = 1:5)", "defect": "one F in place of an O", "series": "F atoms in place of O in amorphous In–Ga oxide (In:Ga = 1:5), from site to site", "method": "Plane-wave PAW DFT in our DFT code, at the one k-point (¼, ¼, ¼) and at the film's own fixed lattice. r²SCAN found the structures, with the middle of a smooth cutoff at 330 eV in the searches and then at 540 eV. HSE06, DD-PBE0 and HISS are single points at those structures, at 510 eV. DD-PBE0 has 1/ε∞ = 0.298 of exact exchange, by the film's calculated ε∞, and HISS is a double range-separated hybrid. An even number of electrons was relaxed without spin, and then tested for a lower magnetic state in r²SCAN, but not in the hybrids. \"HSE06, relaxed\" is no single point, but has each structure converged again in HSE06. At each charge DFT relaxed starting structures about the site. Where a first round of those gave a form of the wanted sort, with an even number of electrons, a learned potential proposed more. The lowest form of that sort was taken, which needn't be the lowest in the cell. Where hops were searched, it then settled, step by step, into any lower minimum that it reaches with its charge kept, either over less than 0.2 eV or, if that minimum is no hop away, by a way no higher than its lowest hop. The film wasn't annealed about it. At +1 it's the ion F⁻ at the chosen O's site, or within 2.5 Å of it. At −1, r²SCAN searched for a form that traps two further electrons on metals, of which one lies within 4.2 Å of that site or of the ion. Where there is none, or the level (+1/−1) lies over the conduction edge, it's a shallow donor as far as this search shows, and any such trap is at most metastable. Its starts had the ion at or beside its site, so that form and level are for an ion that has had no time to diffuse away. Parting into a neutral vacancy and a distant ion is often lower, and is estimated apart, where both were calculated. That adds the vacancy's formation energy to that of the added ion that is its cell's lowest in r²SCAN, with no interaction or barrier. Charge 0 wasn't searched, since all three traps of one electron that we tested gave it to the band in a larger cell. A formation energy has the Fermi level at the same method's conduction edge, counts F from ½F₂ and O from ½O₂ at rest, and has Kumagai and Oba's correction for a charge's images. A level (q/q′) is the Fermi level at which those charges' lowest forms tie. Unless they say otherwise, levels are counted from the same method's conduction edge in the perfect cell, with its atoms at rest, so a positive one is in the band. The valence edge is that cell's highest filled level, and a level under it means that the holes would rather be in the band. Two charges' forms may lie at different places, and what is calculated from both then includes the energy of that move. The edges are from a 2×2×2 mesh through Γ. Electrons that spread over more than a quarter of the atoms are the band's, and give no value. Atoms' charges and spins, lengths and harmonic wavenumbers are r²SCAN's, the last with all but the defect's own atoms held. A free energy adds the ideal gases, those atoms' modes and an O₂'s spin states, less the chosen O's three modes for each O of the film that those atoms include or replace, and no other change in the film's vibrations or edges. To see whether the glass itself had relaxed, each of r²SCAN's forms was undone and relaxed, which can miss a gain. A form one hop away wasn't, and may include one. It's the end of a hop that was recorded, and others may end lower. In, Ga and Zn count as bonded to O, F or N within 2.65, 2.35 and 2.5 Å, and to Cl within 0.35 more. Two anions are bonded within 2.1 Å, or 2.3 with Cl. A metal's count of O leaves out an added O₂. Its bond to O is broken or made if it passes that length by 0.15 Å on both sides. Coordinates are in Å from the middle of the defect's anions, or from the O that has most of a lone hole, as are a form's distances to the chosen site and to other forms. The film's change leaves out any atom that is added or taken out, with its bonds.", "film's_making": "The film is modelled by 8 cubic, periodic and stoichiometric cells of 180 atoms, with no surface and no hydrogen of their own. A learned potential cooled each from a melt, at 10 K/ps from 1,900 to 700 K, at no pressure. r²SCAN relaxed the cells to zero pressure, though a cube keeps a shear stress of about 1 GPa, and aged them: it put a vacancy (neutral, and +2) or a proton at each O, or a hydride beside each metal atom, relaxed, undid that and relaxed again, and kept any form that was over 0.04 eV lower with no O–O or metal–metal bond. A wider search can still find lower ones. A sputtered or ALD film isn't made so, and its structure may differ.", "known_errors": "At 30 sites of ten such defects in three compositions, r²SCAN's search was repeated with up to twice the starts and other random shakes. Of their 55 forms, 51 kept their energy within 0.05 eV. The other four differed by 0.3 to 0.5 eV (20 to 35% of r²SCAN's mean gap), two each way, so a search can miss a lower form. The two that fell were among the five traps beside F or Cl, so the level (+1/−1) may well be too high, there by 0.15 eV. In cells four times as large, relaxed again in r²SCAN at the lower cutoff and with no new search, 55 formation energies moved by 0.13 eV, and 39 levels by 0.12 (root mean squares; both about 9% of that gap). Those of charged added O, of two holes and of two trapped electrons moved by up to 0.5. At the same structures, 16 r²SCAN levels differed in VASP by 0.04 eV, and 47 formation energies by 0.08 (root mean squares; 3 and 6% of that gap). From each method's conduction edge, 27 two-electron levels of added O, and of N, F or Cl in an O's place, lay on average 0.60 eV higher in r²SCAN than in the RPA with G₀W₀'s edge, and 0.42 higher in HSE06 (20 and 14% of G₀W₀'s gap). DD-PBE0's and HISS's differed from the RPA's by 2 and 4% of it (root mean squares).", "lab_check": "No energy or level of this defect in an amorphous film was compared with a measurement, so those and their trends with composition are unchecked. In crystals, the enthalpies of making ZnF₂ and GaF₃ from their metals' oxides and F₂, with O₂ given off, were compared with measured ones, at 298 K and with r²SCAN's harmonic modes. HSE06's were 2.5% off (0.05 eV for each F; a root mean square), within our bar of 0.2 eV, r²SCAN's and DD-PBE0's 3%, and HISS's 6%. In crystalline In₂O₃ and ZnO, r²SCAN's search found no form that traps further electrons. That agrees with measured films of In₂O₃ and (Mg,Zn)O, in which F is a shallow donor, though most of their F gives no carrier. HSE06's gap of amorphous InGaZnO₄ is 21% under measured ones, and DD-PBE0's and HISS's are 8 to 9% over.", "cell": {"atoms": "In12 Ga60 O108", "side_Å": 13.13, "film's_density_g/cm³": 5.5}, "site": "cell 6, site 141 (InGa2), an O that was chosen at random, apart from its cell's others", "that_O_in_the_perfect_film": {"its_metals_(and_how_many_O_each_has)": "Ga at 1.84 Å (5 O), Ga at 1.87 Å (4 O), In at 2.09 Å (5 O)", "Bader_charge_e": -1.3, "electron's_potential_energy_over_the_mean_at_O_eV": -0.05, "atoms_within_3.5_Å_of_it_xyz": "O 0.00 0.00 0.00; Ga 0.49 1.73 -0.39; Ga 1.17 -1.33 0.61; In -1.95 -0.14 0.72; O 2.25 -0.27 1.55; O -0.90 2.51 0.97; O -2.55 -0.31 -1.34; O -0.88 2.23 -1.72; O 1.68 -2.22 -0.98; O -1.46 0.38 2.67; O 0.25 -2.73 1.43; O 1.88 1.85 -1.76; O -1.17 -2.97 -0.97; O 1.69 2.89 0.55; Ga -2.12 1.04 -2.51; Ga -0.62 2.01 2.76"}, "cell's_gap_eV": {"r²SCAN": 1.68, "HSE06": 2.79, "DD-PBE0": 3.98, "HISS": 3.78, "HSE06, relaxed": 2.84}, "calculated_static_permittivity_in_the_correction": 11.8, "charges": [{"charge": "+1", "starting_structures": "26", "it_is": "a fluoride ion", "its_anions": [{"atom": "F", "its_metals_(and_how_many_O_each_has)": "Ga at 1.82 Å (3 O), In at 2.25 Å (6 O)", "Bader_charge_e": -0.77}], "from_the_chosen_site_Å": 0.5, "film's_change": {"furthest_move": "In by 1.78 Å", "move_over_0.5_Å": "2 In, 22 O and 8 Ga", "bonds_broken": "5 In–O and 7 Ga–O", "bonds_made": "6 In–O and 10 Ga–O"}, "atoms_within_3.5_Å_xyz": "F 0.00 0.00 0.00; Ga 1.62 0.72 0.40; In -1.99 0.87 0.58; O 2.04 -0.50 1.72; O -1.46 1.93 -1.30; O 2.49 0.53 -1.21; O -1.49 0.11 2.42; O -2.62 -0.60 -0.93; O -0.67 2.34 1.55; O 1.49 -2.44 -0.67; Ga 1.61 -2.25 1.16; Ga -2.28 0.59 -2.27; O 2.12 2.34 1.02", "its_own_atoms'_wavenumbers_cm⁻¹": [514, 265, 190], "formation_energy_eV": {"r²SCAN": -1.06, "HSE06": -0.82, "DD-PBE0": -0.39, "HISS": -0.55, "HSE06, relaxed": -0.79}, "of_which_the_images'_correction_in_r²SCAN_eV": 0.18, "to_add_for_a_free_energy_eV": {"against": "1 bar of F₂ and 0.2 bar of O₂"}}, {"charge": "−1", "starting_structures": "45, of which 22 shared their charge with a band, or had no bond to hold it", "it_is": "a fluoride ion, with two electrons trapped near it", "its_anions": [{"atom": "F", "its_metals_(and_how_many_O_each_has)": "Ga at 1.94 Å (3 O), In at 2.15 Å (5 O)", "Bader_charge_e": -0.79}], "trapped_electrons": {"of_the_highest_filled_level": "In with 4 O has 22% (and gains 0.62 e), Ga with 3 O has 16% (and gains 0.44 e)", "closest_of_those_metals": "In–Ga at 2.73 Å, against 5.43 in the perfect film"}, "from_the_chosen_site_Å": 0.26, "film's_change": {"furthest_move": "Ga by 1.75 Å", "move_over_0.5_Å": "2 Ga, 2 In and 1 O", "bonds_broken": "3 In–O and 2 Ga–O", "bonds_made": "4 In–O and 2 Ga–O"}, "atoms_within_3.5_Å_xyz": "F 0.00 0.00 0.00; Ga 1.81 0.68 -0.06; In -1.98 0.62 0.56; O 1.99 -0.36 1.64; Ga 1.51 -2.09 0.99; O -1.43 1.99 -1.40; O -2.64 -0.47 -1.16; O 1.38 -2.52 -0.79; O -1.55 0.23 2.61; O -1.27 2.46 1.35; O 1.79 2.42 0.69; O 1.97 1.71 -1.73; O 0.14 -3.07 1.68", "its_own_atoms'_wavenumbers_cm⁻¹": [428, 223, 192], "trapped_electrons'_Kohn–Sham_level_from_the_conduction_edge_eV": {"r²SCAN": -0.32, "HSE06": -0.89, "DD-PBE0": -1.89, "HISS": -1.37, "HSE06, relaxed": -1.03}, "formation_energy_eV": {"r²SCAN": 0.64, "HSE06": 0.33, "DD-PBE0": -0.19, "HISS": 0.0, "HSE06, relaxed": 0.29}, "of_which_the_images'_correction_in_r²SCAN_eV": 0.1, "to_add_for_a_free_energy_eV": {"against": "1 bar of F₂ and 0.2 bar of O₂", "100 °C": -0.08}}], "between_the_charges'_forms_in_r²SCAN_Å": {"+1 and −1": 0.3}, "levels_from_the_conduction_edge_eV": {"(+1/−1)": {"r²SCAN": 0.85, "HSE06": 0.58, "DD-PBE0": 0.1, "HISS": 0.28, "HSE06, relaxed": 0.54}}, "stablest_of_these_charges_at_the_conduction_edge,_before_any_hop": {"r²SCAN": "+1", "HSE06": "+1", "DD-PBE0": "+1", "HISS": "+1", "HSE06, relaxed": "+1"}, "those_methods_agree_on_it": true, "formation_energy_of_this_site's_bare_vacancy,_before_any_settling_elsewhere,_by_charge_eV": {"+2": {"r²SCAN": 4.8, "HSE06": 5.24, "DD-PBE0": 6.32, "HISS": 6.39, "HSE06, relaxed": 5.29}, "0": {"r²SCAN": 3.93, "HSE06": 3.74, "DD-PBE0": 3.84, "HISS": 4.2, "HSE06, relaxed": 3.74}}, "energy_of_filling_it_from_½F₂,_with_electrons_at_the_conduction_edge_eV": {"from charge 0 to +1": {"r²SCAN": -4.99, "HSE06": -4.56, "DD-PBE0": -4.23, "HISS": -4.75, "HSE06, relaxed": -4.52}, "from charge +2 to +1": {"r²SCAN": -5.85, "HSE06": -6.06, "DD-PBE0": -6.71, "HISS": -6.94, "HSE06, relaxed": -6.08}}, "if_it_parts_into_that_vacancy_and_a_distant_ion": {"added_ions_compared_in_this_cell": 2, "formation_energy_of_the_lowest_at_−1_eV": {"r²SCAN": -3.42, "HSE06": -3.39, "DD-PBE0": -3.95, "HISS": -4.0, "HSE06, relaxed": -3.41}, "its_sum_with_the_neutral_vacancy's_eV": {"r²SCAN": 0.52, "HSE06": 0.35, "DD-PBE0": -0.11, "HISS": 0.2, "HSE06, relaxed": 0.32}, "that_sum_over_the_searched_form_at_−1_eV": {"r²SCAN": -0.12, "HSE06": 0.02, "DD-PBE0": 0.07, "HISS": 0.19, "HSE06, relaxed": 0.03}, "level_(+1/−1)_with_that_sum,_from_the_conduction_edge_eV": {"r²SCAN": 0.79, "HSE06": 0.59, "DD-PBE0": 0.14, "HISS": 0.37, "HSE06, relaxed": 0.55}}, "repeats": [{"method": "Exact exchange with RPA correlation in our DFT code, on r²SCAN's orbitals, with a screening cutoff of 200 eV and at the same k-point and structures. The program warns of so coarse a mesh, but in one InGaZnO₄ cell a 2×2×2 one moved a level and two barriers of vacancies or H by under 0.01 eV (about 1% of a barrier). The gap and the edge are G₀W₀'s, on r²SCAN, with a 2×2×2 mesh and a screening cutoff of 100 eV, and the images' correction is r²SCAN's.", "cell's_gap_eV": 3.43, "level_(+1/−1)_from_the_conduction_edge_eV": 0.23}], "notes": ["At charge +1, this is the form into which it settled while its hops were searched, 0.54 eV under the first search's lowest in r²SCAN. ", "At charge −1, in r²SCAN, the highest filled level lies within 0.55 eV of the conduction edge, so in a larger cell the band may take its electrons.", "At charge +1, the film doesn't go back once the defect is undone, but in r²SCAN stays 0.27 eV over where it began.", "In r²SCAN, HSE06, DD-PBE0, HISS and relaxed HSE06 it's a shallow donor here, unless the ion can leave its site behind, and this form at −1 is at most metastable."], "note_on_the_runs": "A run of rough relaxations has up to four, with the time of all and the steps of the longest.", "run_times": ["rough r²SCAN relaxations of a search, in our DFT code, 43 runs (180 atoms): 87 to 3,921 s each on 4 vCPUs (AMD EPYC, AMD EPYC 9755, Intel Xeon).", "relaxations with a learned potential, and not DFT (180 atoms): 6 s on one shared H100.", "r²SCAN relaxation and single point, in our DFT code, 6 runs (180 atoms): 218 to 928 s each on 8 vCPUs (AMD EPYC, AMD EPYC 9755, Intel Xeon, Intel Xeon 6975P-C).", "single points in HSE06, DD-PBE0, HISS, with the search for lower states, in our DFT code, 4 runs (180 atoms): 42 to 48 s each on one H100.", "HSE06 relaxation and single point, in our DFT code, 4 runs (180 atoms): 25 to 31 s each on one H100.", "r²SCAN force constants by finite differences, in our DFT code, 4 runs (180 atoms): 254 to 498 s each on 8 vCPUs (AMD EPYC, AMD EPYC 9755, Intel Xeon).", "the molecule F₂ in each method, with its modes, in our DFT code (2 atoms): 280 s on 8 vCPUs (Intel Xeon).", "the molecule O₂ in each method, in our DFT code (2 atoms): 52 s on one H200.", "single point with r²SCAN, then GW, in our DFT code (180 atoms): 51 s on one H100.", "single point with r²SCAN, then the RPA, in our DFT code, 3 runs (180 atoms): 99 to 104 s each on one H100.", "single points in r²SCAN, HSE06, DD-PBE0, HISS, with the search for lower states, in our DFT code (180 atoms): 153 s on one H100.", "single points in HSE06, with the search for lower states, in our DFT code (180 atoms): 43 s on one H100."]}